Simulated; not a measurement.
{"series": "Fe in the voids of amorphous Ti–Si–N with 43 to 50% N", "what_changes": "the share of Si", "about": "These values are gathered from the members' own records, and the series may have further members that aren't given here. A pair of members is compared in the methods that have both. The methods disagree on it if two put it in opposite orders, each by more than any stated margin, and it's otherwise too close to tell if one is within that margin. Signs are counted likewise. A percentage is null where the mean size is within the margin. Agreement between methods doesn't show that they're right.", "quantities": [{"quantity": "the mean solution energy of an extra atom that was put into a void, against its element, in eV", "methods_and_checks": ["Plane-wave PAW DFT, on paths that a learned potential proposed, in cells of 100 to 120 atoms that learned potentials quenched. The other methods are single points on them, and PBEsol's and RPBE's are scaled to their own volumes. This missed its check. It rests on three loose measurements of Cu's activation energy, with a mark of 25% on average. The last probably includes the energy of solution, and our mean top over the element is 58% under it. We found no value that we could use for amorphous Ta–N, Ta–Si–N, Ti–Si–N, W–N or a carbide. In 32 scored cases in metallic glasses the same barrier was on average 53% off, and too low in all. So these single hops' barriers and rates shouldn't be taken for those of long-range diffusion. No solution energy was checked. Sites differ, so in nitrides and carbides a case's mean solution energy has a standard error of about 0.24 eV (34% of its typical size), and its mean barrier one of 0.23 eV (18%). In other hosts those are 0.16 eV (26%) and 0.18 eV (16%)."], "members": [{"member": "amorphous TiN"}, {"member": "amorphous Ti₄₂Si₈N₅₀"}, {"member": "amorphous Ti₃₅Si₂₂N₄₃"}]}, {"quantity": "the mean barrier of the lowest single hop that was found from where it came to rest, in eV", "methods_and_checks": ["Plane-wave PAW DFT, on paths that a learned potential proposed, in cells of 100 to 120 atoms that learned potentials quenched. The other methods are single points on them, and PBEsol's and RPBE's are scaled to their own volumes. This missed its check. It rests on three loose measurements of Cu's activation energy, with a mark of 25% on average. The last probably includes the energy of solution, and our mean top over the element is 58% under it. We found no value that we could use for amorphous Ta–N, Ta–Si–N, Ti–Si–N, W–N or a carbide. In 32 scored cases in metallic glasses the same barrier was on average 53% off, and too low in all. So these single hops' barriers and rates shouldn't be taken for those of long-range diffusion. No solution energy was checked. Sites differ, so in nitrides and carbides a case's mean solution energy has a standard error of about 0.24 eV (34% of its typical size), and its mean barrier one of 0.23 eV (18%). In other hosts those are 0.16 eV (26%) and 0.18 eV (16%)."], "members": [{"member": "amorphous TiN"}, {"member": "amorphous Ti₄₂Si₈N₅₀"}, {"member": "amorphous Ti₃₅Si₂₂N₄₃"}]}, {"quantity": "the mean energy at that hop's top, against the guest's element, in eV", "methods_and_checks": ["Plane-wave PAW DFT, on paths that a learned potential proposed, in cells of 100 to 120 atoms that learned potentials quenched. The other methods are single points on them, and PBEsol's and RPBE's are scaled to their own volumes. This missed its check. It rests on three loose measurements of Cu's activation energy, with a mark of 25% on average. The last probably includes the energy of solution, and our mean top over the element is 58% under it. We found no value that we could use for amorphous Ta–N, Ta–Si–N, Ti–Si–N, W–N or a carbide. In 32 scored cases in metallic glasses the same barrier was on average 53% off, and too low in all. So these single hops' barriers and rates shouldn't be taken for those of long-range diffusion. No solution energy was checked. Sites differ, so in nitrides and carbides a case's mean solution energy has a standard error of about 0.24 eV (34% of its typical size), and its mean barrier one of 0.23 eV (18%). In other hosts those are 0.16 eV (26%) and 0.18 eV (16%)."], "members": [{"member": "amorphous TiN"}, {"member": "amorphous Ti₄₂Si₈N₅₀"}, {"member": "amorphous Ti₃₅Si₂₂N₄₃"}]}]}